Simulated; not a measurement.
{"formula": "LaRhZn", "space_group": "C2/m", "property": "electric field gradients and quadrupole couplings", "method": {"name": "r²SCAN", "program": "dft", "known_error": "In our tests on 74 crystals, 83 quadrupole couplings of various elements lay typically 10% from the measured ones, and within 25% four times in five, though small ones can be far off."}, "notes": ["The gradients are for atoms at rest. Vzz is the tensor's principal value of largest size. A coupling is the size of eQVzz/h, for the isotope's tabulated quadrupole moment Q (Stone, IAEA, INDC(NDS)-0833, 2021)."], "caution": "Some of these results are doubtful; see the notes after them.", "structure": {"cell": {"a": 10.087, "b": 4.067, "c": 7.332, "beta": 122.7}, "sites": [["La", "4i", 0.0667, 0, 0.3069], ["Rh", "4i", 0.3408, 0, 0.3153], ["Zn", "4i", 0.3079, 0, 0.9301]], "relaxed_in": "r²SCAN", "starting_structure": "a calculated one from the Alexandria database"}, "values": {"sites": {"La": {"Vzz_1e21_V_per_m2": 3.8, "asymmetry": 0.39, "Vzz_axis": "at 43° to its shortest bond (to Rh)", "isotope": "139La", "quadrupole_coupling_size_MHz": 18.9, "highest_NQR_line_MHz": 3.99}, "Rh": {"Vzz_1e21_V_per_m2": 12.0, "asymmetry": 0.88}, "Zn": {"Vzz_1e21_V_per_m2": 3.75, "asymmetry": 0.03, "isotope": "67Zn", "quadrupole_coupling_size_MHz": 11.1, "highest_NQR_line_MHz": 3.32}}}, "ground_state": {"method": "r²SCAN", "program": "dft", "energy_above_hull_meV_per_atom": 51, "magnetic_order": "none"}, "notes_on_the_results": {"notes": ["At Rh and Zn, a coarser mesh of k-points may change the gradient by up to a quarter, or by 0.04 × 10²¹ V/m² where it is small.", "Where the asymmetry is near 1, Vzz's sign and axis say little.", "The remaining notes are on the crystal's structure and ground state.", "The crystal lies 51 meV per atom above another structure of this formula, one from the Materials Project in space group Pnma."]}, "run_times": {"this_property": ["r²SCAN single point with electric field gradients, 2 runs (6 atoms): 32 s (1,512 k-points) and 67 s (3,200 k-points) on 16 vCPUs (Intel Xeon)."]}}